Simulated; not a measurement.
{"formula": "MoO3", "space_group": "P2_1/m", "property": "point defect", "of": {"defect": "S on O's site", "site": ["O", "2e", 0.5961, 0.25, 0.1778]}, "method": {"name": "r²SCAN+rVV10 supercell at one k-point, searched from several starting structures in PBEsol, corrected for its size, and set against HSE06's band edges, with the energies of the states that are stable or nearly so from a larger supercell of 144 atoms", "program": "VASP 6.6.1, with our DFT code for the band edges and the permittivity, and pydefect 0.10.1 for the correction", "known_error": "This sort of defect wasn't checked systematically, but donors' levels deeper than 0.1 eV were 0.4 eV from measured ones on average, and anion vacancies' 0.6 eV; formation energies were 0.5 eV off for Schottky and Frenkel pairs, nearly all in halides, and a like calculation of neutral oxygen vacancies was 0.8 eV off; those tests had no larger supercell."}, "notes": ["The remaining notes are on the crystal's structure and ground state.", "The gap in r²SCAN+rVV10 is typically 20 to 30% too narrow, by our tests."], "caution": "Some of these results are doubtful; see the notes after them.", "values": {"host_band_gap_eV": 3.29, "stable_charges": null, "transition_levels": [{"charges": "+4/+3", "above_valence_band_eV": 1.47, "below_conduction_band_eV": 1.81}, {"charges": "+3/+2", "above_valence_band_eV": null, "below_conduction_band_eV": null}, {"charges": "+2/0", "above_valence_band_eV": null, "below_conduction_band_eV": null}, {"charges": "0/-1", "above_valence_band_eV": 2.75, "below_conduction_band_eV": 0.54}], "formation_energy_with_fermi_level_at_valence_band_top_eV": {"+4": -3.22, "+3": -1.75, "+2": null, "+1": 3.47, "0": 5.83, "-1": 8.57}, "formation_energy_with_fermi_level_in_mid_gap_eV": 3.18, "growth_for_these_energies": {"chemical_potentials_from_elements_at_0_K_eV": {"S": -2.75, "O": -0.81}, "in_equilibrium_with": ["solid Mo₉O₂₆ from the Materials Project", "solid MoO₂(SO₄) from the Materials Project"]}, "unpaired_electrons": {"+4": 0, "+3": 1, "+2": 0, "0": 0, "-1": 1}, "capture_of_a_carrier": {"charge_before": 4, "captures": "electron", "zero_phonon_line_eV": 1.81, "relaxation_energy_eV": 0.18, "mean_phonon_energy_meV": 69, "huang_rhys_factor": 2.6, "classical_barrier_to_nonradiative_capture_eV": 3.65, "emission_peak_if_radiative_eV": 1.63, "emission_width_at_300_K_eV": 0.28}}, "structure": {"cell": {"a": 3.906, "b": 3.677, "c": 7.076, "beta": 103.56}, "sites": [["Mo", "2e", 0.1672, 0.25, 0.2102], ["O", "2e", 0.2275, 0.25, 0.4517], ["O", "2e", 0.5961, 0.25, 0.1778], ["O", "2e", 0.9438, 0.25, 0.8674]], "relaxed_in": "r²SCAN+rVV10", "starting_structure": "a calculated one from the Materials Project"}, "ground_state": {"method": "r²SCAN+rVV10", "program": "our DFT code", "energy_above_hull_meV_per_atom": 24, "magnetic_order": "none"}, "notes_on_the_results": {"notes": ["Charges from +4 to −2 were calculated, in a supercell of 72 atoms whose images lie 9.6 Å apart. There, at one mean-value k-point, away from Γ, VASP relaxed 88 defect structures with PBEsol, and then, with r²SCAN+rVV10, the best at each charge that the defect held. A relaxation stops, often at its first step in the second functional, once it is predicted to gain under 4 meV more in the first or 8 meV in the second, and that gain is counted. One that runs out of steps may have up to 50 meV left. The size correction (after Kumagai and Oba) uses a static permittivity of 6 to 29 by axis. Each of three sites of O had its own search through the charges. The numbers here are for the site O2, on which the defect costs least in r²SCAN+rVV10, to within 0.1 eV, in mid-gap.", "Aligned by the mean electrostatic potential, HSE06's valence-band top lies 0.65 eV below r²SCAN+rVV10's, and its conduction-band bottom 0.30 eV above r²SCAN+rVV10's, whose gap is 2.33 eV with the supercell's settings. Unless it is said below, a deep level stays put while those edges move, so its depth changes by that edge's shift.", "With r²SCAN+rVV10, VASP also relaxed the states that are stable or nearly so in a larger supercell, of 144 atoms whose images lie 12.2 Å apart, and corrected them likewise. That changed their energies by −0.57 eV at +4, −0.59 eV at +3, −0.24 eV at +2, −0.35 eV at +1, −0.22 eV at 0 and −0.39 eV at −1. The results include those changes, while the structures, the relaxation that follows a capture and any other state's energy are the first cell's. Counting from the valence-band top, the first cell alone gave (+4/+3) at 1.49 eV; (+3/0) at 2.40 eV; (0/−1) at 2.91 eV. Not all of that is settled. A still larger cell might move (+3/0), (0/−1) and the formation energy by up to as much again, either way.", "At a charge of 0, it has 2 Mo at 2.12 to 2.37 Å, where O had 2 Mo at 1.74 to 2.19 Å. At a charge of −1, with one unpaired electron and 62% of the atoms' spin on two Mo, it has 2 Mo at 2.18 to 2.36 Å, where O had 2 Mo at 1.74 to 2.19 Å. At a charge of +3, with one unpaired electron and 63% of the atoms' spin on four Mo, it has 2 O at 1.58 Å, where O had 1 Mo at 1.74 Å (of which 1 Mo is now 2.56 Å away), and lies 1.2 Å off the site. At a charge of +4, it has 2 O at 1.58 Å, where O had 1 Mo at 1.74 Å (of which 1 Mo is now 2.57 Å away), and lies 1.2 Å off the site.", "At a charge of +2 it or the atoms near it can rearrange, but the best such structure that was found misses being stable by 0.56 eV where it comes nearest: it has 1 O at 1.61 Å, where O had 1 Mo at 1.74 Å (of which 1 Mo is now 2.34 Å away), and lies 0.8 Å off the site, and one O atom has moved 0.7 Å towards the defect's site.", "By these energies the crystal can't form from O₂ at 1000 K and 1 bar (−1.10 eV for O), so the growth that needs the least of that gas is taken, whether or not it is the best.", "At a charge of +4 the defect can capture an electron from the conduction-band bottom, which frees 1.81 eV. The atoms then move, by 1.2 amu^½ Å in mass-weighted distance, and give 0.18 eV to phonons, so the emission peaks at 1.63 eV. By the forces that set off that motion, the phonons' mean energy is 69 meV, and so the Huang–Rhys factor is 2.6. That makes the band 0.26 eV wide at half its height in the cold, and 0.28 eV at 300 K. The two states' parabolas cross 3.7 eV up, which is the classical barrier to capture without light. Any error in HSE06's gap passes into these energies. Stiff modes rule the phonons' mean energy, so the Huang–Rhys factor is a lower bound. In our tests in GaN, this method's emission peaks were 0.15 to 0.9 eV too low.", "The levels on the other sites are only for information, and are from r²SCAN+rVV10's energies in the first supercell, counted from HSE06's valence-band top. On O1 it costs 0.35 eV more in mid-gap, and has (+4/+3) at 1.38 eV; (+3/+2) at 1.72 eV; (+2/0) at 1.98 eV. On O3 it costs 2.18 eV more in mid-gap, and has (+2/0) at 1.66 eV.", "The closed shell at a charge of +2 came out unstable beside a stable open one, from whose structure it wasn't started. So a lower form or spin of it may have been missed, and its energy and levels aren't settled.", "These numbers aren't settled, and are only for information. The charges that came out stable are +4, +3, 0 and −1. With the Fermi level at the valence-band top, the formation energy came out at 1.34 eV at a charge of +2. Counted from the valence-band top, the runs put the level (+3/0) at 2.52 eV.", "With the Fermi level at the valence-band top, the formation energy is 12.95 eV at a charge of −2. By these runs that charge is never stable, and in a larger cell the defect may not keep it.", "With the Fermi level less than 0.81 eV above the valence-band top its energy is below zero, so it would form until it had pushed the Fermi level back.", "The size correction reaches 2.0 eV in the first supercell, so the energy at a charge of +4 is less sure. No charge more positive than +4 was calculated, though it may reach one, so a level may be missing, and the formation energy too high. An electron that might trap itself beside it wasn't sought. Only the nearest neighbours are listed, so longer bonds may be left out. An element's sites are numbered in the order in which the structure lists them. In such a compound of Mo, HSE06's gap may be too wide as well as too narrow, and the levels' depths err with it. The edges' error also passes into the formation energies of charged states, and of those with a shallow or localised carrier.", "The remaining notes are on the crystal's structure and ground state.", "The crystal lies 24 meV per atom above another structure of this formula, in space group P2_1/c."]}, "run_times": {"this_property": ["Our DFT code, r²SCAN single point, 2 runs (8 atoms): 6 s (90 k-points) and 10 s (384 k-points) on 4 vCPUs (AMD EPYC).", "Our DFT code, r²SCAN single point with band energies, 4 runs (8 atoms): from 7 s (90 k-points, bands at 32 k-points) to 10 s (192 k-points, bands at 4 k-points) on 4 vCPUs (AMD EPYC), summing to 33 s.", "Our DFT code, HSE06 single point with band energies (8 atoms, 90 k-points, bands at 7 k-points): 35 s on 16 vCPUs (AMD EPYC).", "Our DFT code, r²SCAN DFPT Γ-point phonons, permittivity and Born charges with their ground state (8 atoms, 90 k-points, further k-points of its own for the field's response): 23 s on 4 vCPUs (Intel Xeon 6975P-C).", "pydefect, finite-size charge corrections, 118 runs: 2 to 5 s each on 4 vCPUs (AMD EPYC), summing to 4.8 min.", "Its runs, timed or not, include those on the perfect crystal, and any on an element, but not those behind its hull of competing phases."]}}